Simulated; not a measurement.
{"formula": "RaFeOsO6", "space_group": "P312", "property": "band gap", "method": {"name": "HSE06, without phonons or spin–orbit coupling", "program": "dft", "known_error": "In our tests on 44 magnetic insulators of 3d metals, HSE06 missed the measured gap, mostly an edge of absorption, by 0.7 eV on average, and was usually too wide."}, "notes": ["Whether the gap is direct is judged in the zone of the magnetic cell, which is twice as large as the crystal's primitive cell and folds its bands.", "HSE06 with spin–orbit coupling isn't set up here for magnets.", "Spin–orbit coupling, which is left out, may change this gap.", "An atomic sphere holds only a third to three quarters of a 4d or 5d ion's spin.", "The remaining notes are on the crystal's structure and ground state.", "Nearly all the compounds of Ra from which the hull is built are copies of like elements' compounds, so a missing competing phase is likelier than usual.", "The ground state's two gaps alone don't show whether spin–orbit coupling has inverted the bands.", "The magnetic orders were compared without spin–orbit coupling, which is strong on Os, and can change which is lowest.", "r²SCAN+U can choose the wrong magnetic order, or give one to a crystal that really has none."], "caution": "Some of these results are doubtful; see the notes after them.", "values": {"band_gap_eV": 1.31, "gap_type": "direct", "least_direct_gap_eV": 1.31, "band_gap_with_spin_orbit_eV": null, "sizes_of_the_largest_moments_within_atomic_spheres_μB": {"Fe": 3.99, "Os": 0.44}}, "structure": {"cell": {"a": 5.293, "c": 5.697}, "sites": [["Ra", "1a", 0, 0, 0], ["Fe", "1d", "1/3", "2/3", 0.5], ["Os", "1f", "2/3", "1/3", 0.5], ["O", "6l", 0.422, 0.0168, 0.6943]], "relaxed_in": "r²SCAN+U (U = 2.5 eV on Fe)", "starting_structure": "a guess, made by putting other elements into another crystal's structure, with its cell estimated from like compounds, by learned potentials and a fit to DFT's volumes"}, "ground_state": {"method": "r²SCAN+U", "program": "dft", "energy_above_hull_meV_per_atom": 14, "band_gap_eV": 0.26, "band_gap_with_spin_orbit_eV": 0.09, "magnetic_order": "antiferromagnetic"}, "notes_on_the_results": {"notes": ["HSE06 can hold up moments and open a false gap in a compound of a 4d or 5d metal that is really a metal, as many ruthenates and molybdates are."]}, "run_times": {"this_property": ["HSE06 single point with band energies, 2 runs (18 atoms, 32 k-points, spin-polarised): 53 s (bands at 3 k-points) and 1.9 min (bands at 20 k-points) on 32 vCPUs (Intel Xeon)."]}}